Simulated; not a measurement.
{"formula": "LaCu2Si2", "space_group": "I4/mmm", "property": "shifts of the vibrations at Γ with pressure", "method": {"name": "harmonic modes at Γ, from force constants by perturbation theory in r²SCAN, in cells with 2% less and more volume, with the shape and atoms relaxed", "program": "The DFT code, with our own scripts for the modes and their slopes", "known_error": "In our only test on a metal, Sb, the slope was nearly twice the measured one, while in 14 insulators without moments, half of 62 measured slopes, all under 10 cm⁻¹ per GPa, were met within 0.4."}, "notes": ["A Grüneisen parameter is −d ln ν/d ln V, and a slope is that times the frequency over the bulk modulus, both at zero pressure and 0 K.", "In our tests, two codes' Grüneisen parameters differed by up to 0.15 for lines above 170 cm⁻¹, and mostly by up to 0.4 for those from 90 to 150, and none under 90 was compared. For a line near 90 cm⁻¹ that pressure softens fast, they were −5.9 and −4.4.", "In our tests on 20 non-magnetic metals in r²SCAN, 1.5 times the k-points along each axis changed the highest line's Grüneisen parameter by 3% or less in 18, and by 10 and 14% in the other two.", "The k-points can move a metal's low modes far: in our tests a denser mesh raised one by half in one metal, and made a large imaginary one real in another."], "caution": "Some of these results are doubtful; see the notes after them.", "values": {"highest_mode_slope_cm-1_per_GPa": 6.0, "highest_mode_gruneisen_parameter": 1.9, "least_gruneisen_parameter_of_modes_from_50_cm-1": 1.66, "modes": [{"frequency_cm-1": 93, "symmetry": "Eg", "allowed_in": "Raman", "gruneisen_parameter": 2.1, "slope_cm-1_per_GPa": 1.7, "kinetic_energy_and_motion": "Cu 87%"}, {"frequency_cm-1": 143, "symmetry": "Eu", "allowed_in": "infrared", "gruneisen_parameter": 1.9, "slope_cm-1_per_GPa": 2.4, "kinetic_energy_and_motion": "La 53%, Cu 46%"}, {"frequency_cm-1": 146, "symmetry": "A2u", "allowed_in": "infrared", "gruneisen_parameter": 2.1, "slope_cm-1_per_GPa": 2.7, "kinetic_energy_and_motion": "La 57%, Cu 30%"}, {"frequency_cm-1": 149, "symmetry": "B1g", "allowed_in": "Raman", "gruneisen_parameter": 2.0, "slope_cm-1_per_GPa": 2.7, "kinetic_energy_and_motion": "Cu 100%"}, {"frequency_cm-1": 255, "symmetry": "A2u", "allowed_in": "infrared", "gruneisen_parameter": 1.72, "slope_cm-1_per_GPa": 3.9, "kinetic_energy_and_motion": "Si 69%, Cu 31%; stretches Cu–Si"}, {"frequency_cm-1": 274, "symmetry": "Eu", "allowed_in": "infrared", "gruneisen_parameter": 2.04, "slope_cm-1_per_GPa": 4.9, "kinetic_energy_and_motion": "Si 81%; stretches Cu–Si"}, {"frequency_cm-1": 307, "symmetry": "Eg", "allowed_in": "Raman", "gruneisen_parameter": 1.66, "slope_cm-1_per_GPa": 4.5, "kinetic_energy_and_motion": "Si 87%; stretches Cu–Si"}, {"frequency_cm-1": 360, "symmetry": "A1g", "allowed_in": "Raman", "gruneisen_parameter": 1.9, "slope_cm-1_per_GPa": 6.0, "kinetic_energy_and_motion": "Si 100%; stretches Si–Si and Cu–Si"}], "bulk_modulus_GPa": 113, "percent_change_of_axes_for_1_percent_of_volume": {"a": 0.33, "c": 0.33}}, "structure": {"cell": {"a": 4.153, "c": 9.875}, "sites": [["La", "2a", 0, 0, 0], ["Cu", "4d", 0, 0.5, 0.25], ["Si", "4e", 0, 0, 0.3765]], "relaxed_in": "r²SCAN", "starting_structure": "a calculated one from the Materials Project"}, "ground_state": {"method": "r²SCAN", "program": "dft", "energy_above_hull_meV_per_atom": 0, "magnetic_order": "none"}, "notes_on_the_results": {"notes": ["If it's really a metal, free electrons largely hide the infrared lines.", "A separate calculation of its harmonic spectrum, by frozen waves, found no imaginary mode at its own wavevectors.", "The remaining notes are on the crystal's structure and ground state.", "Learned potentials relaxed some other structures of this formula and put them higher, and DFT didn't calculate them, so one may still be lower."]}, "run_times": {"this_property": ["r²SCAN relaxation in a fixed cell, 3 runs (5 atoms, 1,125 k-points): from 11 s (2 steps) to 19 s (3 steps) on 4 vCPUs (AMD EPYC), summing to 44 s.", "r²SCAN relaxation in a fixed cell, 4 runs (5 atoms, 1,125 k-points): from 6 s (2 steps) to 9 s (3 steps) on 16 vCPUs (AMD EPYC), summing to 29 s.", "r²SCAN DFPT Γ-point phonons with their ground state, 3 runs (5 atoms, 1,125 k-points): 79 s to 1.9 min each on 16 vCPUs, summing to 4.8 min.", "Together these used 88 vCPU-minutes."]}}